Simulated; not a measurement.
{"material": "amorphous LaAlO₃", "defect": "interstitial Cl", "method": "These results are calculated by density functional theory, in the hybrid HSE06 unless a key names another functional. The film is modelled by 6 periodic cells, with no surface, which were chosen from 8 for a low energy and a wide gap. First the learned potential PET-MAD-S 1.6 quenched them from the melt at about 60 K/ps, with springs to keep hot anions from pairing. r²SCAN then aged each by keeping whichever of over 100 local disturbances lowered it, and r²SCAN+rVV10 relaxed it to zero stress. Plain r²SCAN then relaxed its atoms once more. Each site is a random hollow of a cell. The film only relaxes about the defect, and isn't melted or annealed with it, so an impurity that was there during growth may be bonded otherwise. The search can move the defect by a bond or more, and to another place at each charge. Our plane-wave PAW DFT code relaxed each charge at fixed volume and spin, first in r²SCAN (500 eV) from distorted starts and from the neighbouring charges' structures, and then in HSE06 (450 eV) from the best of those, and at some sites also from the bond that two holes make in the cell with nothing added, at the k-point (¼, ¼, ¼), with Γ too for the band edges. Spin–orbit coupling and zero-point motion are left out. Charged cells have Kumagai and Oba's correction, and vertical levels that of Gake et al., both in our own code, with the film's dielectric constants from perturbation theory in r²SCAN, at Γ in one to three of its cells. A carrier that is trapped away from the defect gets a point charge of its own, even in a neutral cell. Where such a neutral has one pair and no spin, the defect's point charge is shifted by the dipole of the ions' moves. With a distant carrier the correction is rough, and can be off by more than the error stated below.", "known_error": "In our tests, mostly on vacancies, H and main-group guests in oxides and nitrides, a site's thermodynamic level in HSE06 moved by 0.05 eV in VASP at the same structures (root mean square), by 0.2 in a cell four times as large, and by 0.2 with 60% more starts, which moved a mean of six sites by 0.1. Most hardly moved, and a few by 1 eV or more. Those starts moved HSE06's vertical levels by 0.4 eV, and formation energies in both HSE06 and r²SCAN by 0.2, apart from two sites in Si₃N₄. Where we compared them, HSE06's gaps of such cells lay from about 1.5 eV under measured ones (SiO₂ and AlN) to about 1 over (Nb₂O₅), so whether a level near an edge is in a real film's gap isn't settled.", "check_against_measurements": "In HSE06, eleven vertical levels in amorphous oxides were 0.9 eV from measured absorption, photoemission and detrapping energies (root mean square), which misses our bar of 0.6, though an absorption also has the attraction that these leave out. The error in a change was 1.2 eV, against 2.1 for predicting none. HSE06's thermodynamic levels in two silicate glasses failed against redox potentials in melts: under 80% of pairs were in order, and changes were worse than predicting none. A melt compensates each charge and these cells don't, and the errors follow the defect's charge, by about 1 eV for each unit.", "definitions": "A level is the Fermi level at which two relaxed charges are equal in energy, whatever barrier lies between them. A vertical level keeps the atoms of its first charge, and has no attraction between electron and hole. Each method's edges are its own highest filled and lowest empty levels of the same cell with nothing added. They can be tail states, and they and the film's own traps can lie on the miscoordinated atoms that a fast quench leaves. U is the level at which a charge gains an electron less that at which it loses one. It is given only at sites where every carrier is on or beside the defect, so its mean needn't be the difference of the mean levels. A carrier counts as spread if under about half of it lies in a sphere of 15 atoms' volume. So small a cell can't hold a shallow, hydrogen-like state. A state with no unpaired electron is spin-restricted. Each method has its own state of each charge, which is the lowest that it found before any correction, except that one with a spread carrier has to be 0.7 eV lower to count, and one with a carrier trapped elsewhere 0.5 eV. Charges that weren't tried can be lower, as the film itself can trap further carriers. A bond is any contact within 0.45 Å of the covalent radii's sum that no third atom bridges at over 80°. But two cations, or two anions, that have two N or O neighbours in common count as bonded only if they share a filled orbital near the gap. Formation energies have the Fermi level at the method's own valence edge, and exchange atoms with Cl₂ molecules. They leave out what the glass itself gained, where undoing the defect shows a gain.", "charges_tried": ["+1", "0", "−1"], "sites": 6, "levels": [{"charges": "+1/0", "above_valence_edge_in_hse06_ev": null, "below_conduction_edge_in_hse06_ev": null, "above_valence_edge_by_site_in_hse06_ev": [null, 2.36, 2.17, 1.84, 1.78, null], "above_valence_edge_where_all_carriers_are_on_or_beside_the_defect_in_hse06_ev": null, "above_valence_edge_in_r2scan_ev": null, "notes_on_hse06": ["At 3 of the 6 sites a carrier lies mainly on the film's atoms beyond the defect's first neighbours at charge +1, in a trap that the film has anyway or that the defect made.", "At 2 of the 6 sites there is no value, as at charge +1 two holes may do better in the bond that they make in the cell with nothing added, which the search didn't settle."]}, {"charges": "0/−1", "above_valence_edge_in_hse06_ev": {"mean": 1.06, "standard_deviation": 0.34, "sites": 6}, "below_conduction_edge_in_hse06_ev": {"mean": 4.21, "standard_deviation": 0.31, "sites": 6}, "above_valence_edge_by_site_in_hse06_ev": [0.95, 1.08, 1.71, 0.98, 0.73, 0.89], "above_valence_edge_in_r2scan_ev": {"mean": 0.34, "standard_deviation": 0.29, "sites": 6}, "notes_on_hse06": ["At 1 of the 6 sites the spin changes on the atoms beside the Cl, and hardly on the Cl itself."]}, {"charges": "+1/−1", "above_valence_edge_in_hse06_ev": null, "below_conduction_edge_in_hse06_ev": null, "above_valence_edge_by_site_in_hse06_ev": [null, 1.72, 1.94, 1.41, 1.26, null], "above_valence_edge_where_all_carriers_are_on_or_beside_the_defect_in_hse06_ev": null, "above_valence_edge_in_r2scan_ev": null, "notes_on_hse06": ["At 3 of the 6 sites a carrier lies mainly on the film's atoms beyond the defect's first neighbours at charge +1, in a trap that the film has anyway or that the defect made.", "At 2 of the 6 sites there is no value, as at charge +1 two holes may do better in the bond that they make in the cell with nothing added, which the search didn't settle."]}], "vertical_levels": [{"from_charge": "+1", "to_charge": "0", "above_valence_edge_in_hse06_ev": null, "below_conduction_edge_in_hse06_ev": null, "above_valence_edge_by_site_in_hse06_ev": [null, null, null, 5.46, null, null], "notes_on_hse06": ["At 5 of the 6 sites there is no value, as a carrier lay away from the defect, the orbital nearest the gap wasn't the defect's, the changed state wasn't found on it, a calculation failed, or a relaxed state is in doubt. Any mean leaves such sites out.", "At 1 of the 6 sites it lies within the conduction band."]}, {"from_charge": "0", "to_charge": "−1", "above_valence_edge_in_hse06_ev": {"mean": 3.0, "standard_deviation": 0.39, "sites": 6}, "below_conduction_edge_in_hse06_ev": {"mean": 2.27, "standard_deviation": 0.36, "sites": 6}, "above_valence_edge_by_site_in_hse06_ev": [2.9, 2.99, 3.73, 2.96, 2.55, 2.85]}], "u_by_charge_in_hse06_ev": {"0": null}, "states_in_hse06": [{"charge": "+1", "sites_by_where_its_carriers_lie": null, "sites_where_it_is_the_lowest_of_the_charges_tried_somewhere_in_the_gap": 4, "sites_where_the_lowest_charge_is_unknown_as_one_has_no_energy": 2, "sites_by_unpaired_electrons": null, "sites_with_a_new_bond_between_anions": null, "bonds_of_the_added_Cl": null, "formation_energy_in_hse06_ev": null, "formation_energy_in_r2scan_ev": null}, {"charge": "0", "sites_by_where_its_carriers_lie": {"on or beside the defect": 6}, "sites_where_it_is_the_lowest_of_the_charges_tried_somewhere_in_the_gap": 0, "sites_where_the_lowest_charge_is_unknown_as_one_has_no_energy": 2, "sites_by_unpaired_electrons": {"1": 6}, "sites_by_element_with_most_spin": {"O": 6}, "spin_on_the_added_Cl_where_the_state_has_unpaired_electrons": {"mean": 0.27, "standard_deviation": 0.11, "sites": 6}, "bonds_of_the_added_Cl": {"La": {"mean_number": 3.5, "mean_length_angstrom": 3.04}}, "formation_energy_in_hse06_ev": {"mean": 0.95, "standard_deviation": 0.64, "sites": 6}, "formation_energy_in_r2scan_ev": {"mean": 0.59, "standard_deviation": 0.7, "sites": 6}}, {"charge": "−1", "sites_where_it_is_the_lowest_of_the_charges_tried_somewhere_in_the_gap": 4, "sites_where_the_lowest_charge_is_unknown_as_one_has_no_energy": 2, "sites_by_unpaired_electrons": {"0": 6}, "bonds_of_the_added_Cl": {"La": {"mean_number": 3.8, "mean_length_angstrom": 3.05}, "Al": {"mean_number": 0.2, "mean_length_angstrom": 2.66}}, "formation_energy_in_hse06_ev": {"mean": 2.01, "standard_deviation": 0.96, "sites": 6}, "formation_energy_in_r2scan_ev": {"mean": 0.93, "standard_deviation": 0.95, "sites": 6}}], "film": {"cells": 6, "atoms_in_a_cell": {"Al": 21, "La": 21, "O": 63}, "atoms_of_all_its_cells_by_number_of_bonds_in_r2scan": {"Al": {"4": 109, "5": 17}, "La": {"5": 3, "6": 33, "7": 62, "8": 23, "9": 5}, "O": {"3": 127, "4": 239, "5": 12}}, "density_in_r2scan_rvv10_g_per_cm3": 4.96, "static_dielectric_constant_in_r2scan": 16.1, "electronic_dielectric_constant_in_r2scan": 3.51, "gap_in_hse06_ev": 5.27, "gap_in_r2scan_ev": 4.18, "cells_found_to_trap_one_hole_stably_with_nothing_added_in_hse06": "6 of 6", "level_of_that_hole_above_valence_edge_in_hse06_ev": {"mean": 0.91, "standard_deviation": 0.12, "sites": 6}, "cells_found_to_trap_one_electron_stably_with_nothing_added_in_hse06": "6 of 6", "level_of_that_electron_above_valence_edge_in_hse06_ev": {"mean": 4.81, "standard_deviation": 0.15, "sites": 6}}, "run_times": ["a batch of r²SCAN relaxations in our DFT code, 91 runs (105 to 106 atoms): 17 to 1,253 s each on 16 vCPUs (AMD EPYC, Intel Xeon).", "a batch of r²SCAN single points in our DFT code, 6 runs (105 atoms): 11 to 14 s each on 16 vCPUs (AMD EPYC).", "a batch of HSE06 relaxations in our DFT code, 33 runs (2 to 106 atoms): 10 to 920 s each on 16 vCPUs (AMD EPYC).", "a batch of HSE06 single points in our DFT code, 12 runs (105 to 106 atoms): 31 to 987 s each on 16 vCPUs (AMD EPYC).", "a further HSE06 relaxation in our DFT code, 2 runs (106 atoms): 133 to 661 s each on 16 vCPUs (Intel Xeon).", "a further r²SCAN relaxation in our DFT code, 2 runs (106 atoms): 113 to 269 s each on 16 vCPUs (Intel Xeon)."]}